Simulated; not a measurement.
{"formula": "Li4Sc3InS8", "space_group": "R-3m", "property": "spin–orbit splittings at the band edges", "method": {"name": "r²SCAN with spin–orbit coupling", "program": "dft", "known_error": "In our tests on 11 semiconductors with no atom heavier than tellurium, r²SCAN's split-off energies were typically 5% under the measured ones (in Carrier and Wei, arXiv:cond-mat/0403409), while its gaps are usually too narrow, and its spin splittings have had only one test against measurement (Sakano et al., arXiv:1205.3005)."}, "notes": ["The bands, and so the gap, were made self-consistent with spin–orbit coupling, with no atom moved.", "The crystal has an inversion, which with time reversal keeps every level twofold, so no band's spins are split.", "The remaining notes are on the crystal's structure and ground state.", "The gap in r²SCAN is typically 20 to 30% too narrow, by our tests."], "values": {"r²SCAN_gap_without_the_coupling_eV": 1.75, "r²SCAN_gap_with_the_coupling_eV": 1.72, "valence_top_at": "Γ", "conduction_bottom_at": "Γ", "valence_split_off_energy_eV": 0.098, "valence_spin_splitting_meV": 0, "valence_spin_splitting_coefficient_α_eV_Å": 0, "conduction_spin_splitting_meV": 0, "conduction_spin_splitting_coefficient_α_eV_Å": 0}, "structure": {"cell": {"a": 7.413, "c": 18.333}, "sites": [["Li", "3a", 0, 0, 0], ["Li", "9e", 0.5, 0, 0], ["Sc", "9d", 0.5, 0, 0.5], ["In", "3b", 0, 0, 0.5], ["S", "6c", 0, 0, 0.2459], ["S", "18h", 0.1649, 0.8351, 0.086]], "relaxed_in": "r²SCAN", "starting_structure": "a calculated one from the Alexandria database"}, "ground_state": {"method": "r²SCAN", "program": "dft", "energy_above_hull_meV_per_atom": 24, "magnetic_order": "none"}, "notes_on_the_results": {"notes": ["Without the coupling, the valence edge at Γ has three levels within 61 meV. With it, the second pair of levels there lies 33 meV lower than the first, and the third 128 meV lower. That fits one threefold level which the crystal field has split, with a split-off energy of 98 meV, though the levels' orbitals weren't examined.", "Without the coupling, the conduction edge isn't a threefold level that lies clear of the other bands, so it gets no split-off energy."]}, "run_times": {"this_property": ["r²SCAN+SOC single point with band energies (16 atoms, 3×3×3 k-mesh, with a search for the band edges over many further k-points): 12 s on 16 vCPUs (Intel Xeon)."]}}